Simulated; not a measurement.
{"formula": "Zr3PdPt2In3", "space_group": "P-62m", "property": "electric field gradients and quadrupole couplings", "method": {"name": "r²SCAN", "program": "our DFT code", "known_error": "These runs use's own PAW data, which differ from the ground state's."}, "notes": ["The gradients are for atoms at rest. Vzz is the tensor's principal value of largest size. A coupling is the size of eQVzz/h, for the isotope's tabulated quadrupole moment Q (Stone, IAEA, INDC(NDS)-0833, 2021).", "Spin–orbit coupling is left out, which can move the gradients at and beside Pt and In. In our tests it moved some heavy elements' by next to nothing, and Bi's in Bi₂Se₃ by over half.", "We haven't compared a gradient at Pt with measurement, so the known error doesn't cover it."], "caution": "Some of these results are doubtful; see the notes after them.", "structure": {"cell": {"a": 7.476, "c": 3.618}, "sites": [["Zr", "3f", 0.4034, 0, 0], ["Pd", "1a", 0, 0, 0], ["Pt", "2d", "1/3", "2/3", 0.5], ["In", "3g", 0.7353, 0, 0.5]], "relaxed_in": "r²SCAN", "starting_structure": "a calculated one from the Open Quantum Materials Database"}, "values": {"sites": {"Zr": {"Vzz_1e21_V_per_m2": 4.69, "asymmetry": 0.59, "isotope": "91Zr", "quadrupole_coupling_size_MHz": 20.0, "highest_NQR_line_MHz": 5.66}, "Pd": {"Vzz_1e21_V_per_m2": 5.87, "asymmetry": 0.0, "isotope": "105Pd", "quadrupole_coupling_size_MHz": 93.7, "highest_NQR_line_MHz": 28.1}, "Pt": {"Vzz_1e21_V_per_m2": 20.7, "asymmetry": 0.0, "Vzz_axis": "along c"}, "In": {"Vzz_1e21_V_per_m2": 4.64, "asymmetry": 0.6, "isotope": "115In", "quadrupole_coupling_size_MHz": 86.6, "highest_NQR_line_MHz": 14.0}}}, "ground_state": {"method": "r²SCAN", "program": "our DFT code", "energy_above_hull_meV_per_atom": 0, "magnetic_order": "none"}, "notes_on_the_results": {"notes": ["By Löwdin's projections in our DFT code, Pt's d orbitals hold 8.92 electrons, and dxy + dx²−y² − (dxz + dyz)/2 − dz² is −0.04, with z along the axis of Vzz. These counts move charge from anions to cations, so they compare only between sites with like neighbours, and to about 0.03 electron. A positive imbalance makes Vzz more positive, but uneven p orbitals, which aren't counted, often outweigh it.", "The gradient at Pd and Pt is what is left of large parts that cancel. In our repeats of gradients over 0.3 × 10²¹ V/m² that passed our other checks, our DFT code's and VASP's sizes differed by over a quarter at 3 of 36 sites of Pd.", "At Zr, Pd and In, a coarser mesh of k-points may change the gradient by up to a quarter, or by 0.04 × 10²¹ V/m² where it is small."]}, "run_times": {"this_property": ["Our DFT code, r²SCAN single point with electric field gradients (9 atoms, 2,783 k-points): 2.0 min on 4 vCPUs (Intel Xeon).", "Our DFT code, r²SCAN single point with electric field gradients on a coarser k-mesh as a check (9 atoms, 1,458 k-points): 82 s on 4 vCPUs (Intel Xeon).", "Our DFT code, r²SCAN single point (9 atoms, 686 k-points): 38 s on 4 vCPUs (AMD EPYC).", "Together these used 16 vCPU-minutes."]}}